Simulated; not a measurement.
{"material": "amorphous Al₀.₈Si₀.₂O₁.₁₆N₀.₂₉ on GaN", "family": "amorphous insulators on GaN and silicon carbide", "design": {"channel": "GaN", "host": "Al", "guest": "Si", "share": 0.2, "nitrogen": 0.2}, "what": "one periodic stack of amorphous Al₀.₈Si₀.₂O₁.₁₆N₀.₂₉ and GaN(0001), with two interfaces", "formula": "Al44Ga120H18N138O70Si11", "method": "Quenched from the melt with the learned potential PET-MAD, and partly relaxed in r²SCAN with the channel's inner planes held. The barriers use this stack's line-up, HSE06 edges for the channel, and dielectric-dependent PBE0 edges for the vibrating glass. The channel is two mirrored halves, whose backs are capped with hydrogen and face each other across a gap.", "check_against_measurements": {"summary": "Barriers for holes were compared with 18 photoemission values from three groups, mostly of simple oxides on GaN. A change of insulator within one group's values was 0.63 eV off, against 1.03 eV for predicting no change, but among the metal oxides alone it was hardly better than predicting no change. Barriers for electrons failed the same check (1.6 eV off, no better than no change), and oxynitrides, the interface's own dipole and the other properties are unchecked.", "properties": {"barrier for holes": {"bar": "missed, with an error in a change of 0.63 eV, where 0.5 was allowed and predicting no change gives 1.03", "least_change_taken_as_resolved": "0.65 eV"}}, "failed": {"barrier for electrons": "an error in a change of 1.63 eV, against a bar of 0.50 and 1.60 for predicting no change"}}, "known_limit": "Against 12 measured cases on GaN and SiC, ten of this method's conduction edges were within about 0.8 eV, as often high as low. MgO's was about 3 eV too low, and that of an oxide of Al and Ti 1.5 eV too high. So a change in the barrier for electrons between insulators was no better than predicting none.", "caveats": ["By our own rule, a cell is partly crystallised if its cations' strongest Bragg peak is over half a perfect crystal's. Glassy ones have 0.15 to 0.4 of it, and some lie between.", "The hybrid's gaps of these glasses can miss those of real films by about 2 eV either way. Silica's is 9.9 eV against a measured 8.9 (Afanas'ev and Stesmans, 2000), and MgO's barriers on GaN are 2.3 eV for holes and 0.1 for electrons, against a measured 1.2 and 2.8 (Supardan and colleagues, 2019)."], "against_photoemission": "This very pair wasn't compared. In the check's Al₂O₃ on GaN, the insulator's conduction edge over the channel's valence edge is 0.13 eV above the median of 3 series of measurements (whose values span 0.8 eV), and the barrier for holes is within 0.1 eV of the median of 2 series of measurements (whose values span 0.8 eV). Nitrogen moves the valence edge, and this design may miss by another amount.", "quench_ps": 13.8, "partly_crystallised": false, "strongest_bragg_peak_of_the_cations": 0.286, "barriers_ev": {"electrons": 2.392, "holes": 0.915}, "r2scan_gap_at_one_k_point_ev": 1.506, "largest_force_left_ev_angstrom": 0.107, "structure_from_learned_potential": {"lattice_angstrom": [[9.567, 5.524, 0.0], [-9.567, 5.524, 0.0], [0.0, 0.0, 46.206]], "sites_fractional": [["Ga", 0.0101, 0.5033, 0.6083], ["Ga", 0.175, 0.8393, 0.6082], ["Ga", 0.0038, 0.0018, 0.6065], ["Ga", 0.1773, 0.3371, 0.6068], ["Ga", 0.3458, 0.6746, 0.6079], ["Ga", 0.3397, 0.1649, 0.6042], ["Ga", 0.5136, 0.5082, 0.6038], ["Ga", 0.673, 0.8352, 0.6052], ["Ga", 0.507, 0.0015, 0.6072], ["Ga", 0.6798, 0.3399, 0.609], ["Ga", 0.8455, 0.672, 0.6059], ["Ga", 0.843, 0.1667, 0.6092], ["N", 0.1758, 0.6708, 0.5943], ["N", 0.3419, 0.0007, 0.5922], ["N", 0.1728, 0.1691, 0.5934], ["N", 0.3418, 0.5058, 0.5939], ["N", 0.5068, 0.837, 0.5926], ["N", 0.5076, 0.3341, 0.5934], ["N", 0.6813, 0.6751, 0.5914], ["N", 0.8393, 0.0036, 0.5927], ["N", 0.676, 0.1698, 0.5955], ["N", 0.8448, 0.5038, 0.5928], ["N", 0.0113, 0.8401, 0.5926], ["N", 0.0081, 0.3353, 0.5943], ["Ga", 0.1674, 0.6672, 0.5517], ["Ga", 0.3339, 0.9989, 0.5504], ["Ga", 0.1668, 0.1667, 0.5508], ["Ga", 0.3339, 0.5011, 0.551], ["Ga", 0.5003, 0.8337, 0.5506], ["Ga", 0.5016, 0.3331, 0.5509], ["Ga", 0.6695, 0.6686, 0.5499], ["Ga", 0.8341, 0.001, 0.5508], ["Ga", 0.6682, 0.1674, 0.552], ["Ga", 0.8348, 0.5003, 0.5511], ["Ga", 0.0017, 0.8342, 0.5508], ["Ga", 0.0003, 0.3335, 0.5516], ["N", 0.0, 0.5, 0.5372], ["N", 0.1667, 0.8333, 0.5372], ["N", 0.0, 0.0, 0.5372], ["N", 0.1667, 0.3333, 0.5372], ["N", 0.3333, 0.6667, 0.5372], ["N", 0.3333, 0.1667, 0.5372], ["N", 0.5, 0.5, 0.5372], ["N", 0.6667, 0.8333, 0.5372], ["N", 0.5, 0.0, 0.5372], ["N", 0.6667, 0.3333, 0.5372], ["N", 0.8333, 0.6667, 0.5372], ["N", 0.8333, 0.1667, 0.5372], ["Ga", 0.0, 0.5, 0.4948], ["Ga", 0.1667, 0.8333, 0.4948], ["Ga", 0.0, 0.0, 0.4948], ["Ga", 0.1667, 0.3333, 0.4948], ["Ga", 0.3333, 0.6667, 0.4948], ["Ga", 0.3333, 0.1667, 0.4948], ["Ga", 0.5, 0.5, 0.4948], ["Ga", 0.6667, 0.8333, 0.4948], ["Ga", 0.5, 0.0, 0.4948], ["Ga", 0.6667, 0.3333, 0.4948], ["Ga", 0.8333, 0.6667, 0.4948], ["Ga", 0.8333, 0.1667, 0.4948], ["N", 0.1667, 0.6667, 0.481], ["N", 0.3333, 1.0, 0.481], ["N", 0.1667, 0.1667, 0.481], ["N", 0.3333, 0.5, 0.481], ["N", 0.5, 0.8333, 0.481], ["N", 0.5, 0.3333, 0.481], ["N", 0.6667, 0.6667, 0.481], ["N", 0.8333, 1.0, 0.481], ["N", 0.6667, 0.1667, 0.481], ["N", 0.8333, 0.5, 0.481], ["N", 0.0, 0.8333, 0.481], ["N", 1.0, 0.3333, 0.481], ["Ga", 0.1667, 0.6667, 0.4386], ["Ga", 0.3333, 1.0, 0.4386], ["Ga", 0.1667, 0.1667, 0.4386], ["Ga", 0.3333, 0.5, 0.4386], ["Ga", 0.5, 0.8333, 0.4386], ["Ga", 0.5, 0.3333, 0.4386], ["Ga", 0.6667, 0.6667, 0.4386], ["Ga", 0.8333, 1.0, 0.4386], ["Ga", 0.6667, 0.1667, 0.4386], ["Ga", 0.8333, 0.5, 0.4386], ["Ga", 0.0, 0.8333, 0.4386], ["Ga", 1.0, 0.3333, 0.4386], ["N", 0.0, 0.5, 0.4247], ["N", 0.1667, 0.8333, 0.4247], ["N", 0.0, 0.0, 0.4247], ["N", 0.1667, 0.3333, 0.4247], ["N", 0.3333, 0.6667, 0.4247], ["N", 0.3333, 0.1667, 0.4247], ["N", 0.5, 0.5, 0.4247], ["N", 0.6667, 0.8333, 0.4247], ["N", 0.5, 0.0, 0.4247], ["N", 0.6667, 0.3333, 0.4247], ["N", 0.8333, 0.6667, 0.4247], ["N", 0.8333, 0.1667, 0.4247], ["Ga", 0.0, 0.5, 0.3824], ["Ga", 0.1667, 0.8333, 0.3824], ["Ga", 0.0, 0.0, 0.3824], ["Ga", 0.1667, 0.3333, 0.3824], ["Ga", 0.3333, 0.6667, 0.3824], ["Ga", 0.3333, 0.1667, 0.3824], ["Ga", 0.5, 0.5, 0.3824], ["Ga", 0.6667, 0.8333, 0.3824], ["Ga", 0.5, 0.0, 0.3824], ["Ga", 0.6667, 0.3333, 0.3824], ["Ga", 0.8333, 0.6667, 0.3824], ["Ga", 0.8333, 0.1667, 0.3824], ["N", 0.1667, 0.6667, 0.3685], ["N", 0.3333, 1.0, 0.3685], ["N", 0.1667, 0.1667, 0.3685], ["N", 0.3333, 0.5, 0.3685], ["N", 0.5, 0.8333, 0.3685], ["N", 0.5, 0.3333, 0.3685], ["N", 0.6667, 0.6667, 0.3685], ["N", 0.8333, 1.0, 0.3685], ["N", 0.6667, 0.1667, 0.3685], ["N", 0.8333, 0.5, 0.3685], ["N", 0.0, 0.8333, 0.3685], ["N", 1.0, 0.3333, 0.3685], ["H", 0.3333, 1.0, 0.3465], ["H", 0.1667, 0.1667, 0.3465], ["H", 0.3333, 0.5, 0.3465], ["H", 0.5, 0.8333, 0.3465], ["H", 0.6667, 0.6667, 0.3465], ["H", 0.6667, 0.1667, 0.3465], ["H", 0.8333, 0.5, 0.3465], ["H", 0.0, 0.8333, 0.3465], ["H", 1.0, 0.3333, 0.3465], ["Ga", 0.0032, 0.4973, 0.9994], ["Ga", 0.1614, 0.8301, 0.0009], ["Ga", 0.9989, 0.9967, 0.9984], ["Ga", 0.1604, 0.3228, 0.9989], ["Ga", 0.3312, 0.6673, 0.0007], ["Ga", 0.3366, 0.1684, 0.0006], ["Ga", 0.5036, 0.4989, 0.0005], ["Ga", 0.6633, 0.8274, 0.0001], ["Ga", 0.4986, 0.9923, 0.9988], ["Ga", 0.6639, 0.3315, 0.0012], ["Ga", 0.8258, 0.6676, 0.0008], ["Ga", 0.8303, 0.1657, 0.0014], ["N", 0.1654, 0.6661, 0.0147], ["N", 0.3328, 0.9956, 0.012], ["N", 0.1652, 0.1626, 0.0145], ["N", 0.3297, 0.4957, 0.0108], ["N", 0.4986, 0.8301, 0.0143], ["N", 0.5018, 0.3328, 0.016], ["N", 0.6624, 0.665, 0.0158], ["N", 0.8312, 0.9971, 0.0132], ["N", 0.6614, 0.1626, 0.0137], ["N", 0.8341, 0.4996, 0.0116], ["N", 0.9975, 0.8302, 0.0148], ["N", 0.9997, 0.3307, 0.0141], ["Ga", 0.1665, 0.6668, 0.0565], ["Ga", 0.3335, 0.9996, 0.0556], ["Ga", 0.1662, 0.1658, 0.0561], ["Ga", 0.3328, 0.4989, 0.0553], ["Ga", 0.5003, 0.8333, 0.0564], ["Ga", 0.5002, 0.3333, 0.0571], ["Ga", 0.6662, 0.6666, 0.057], ["Ga", 0.8337, 0.9992, 0.0559], ["Ga", 0.6656, 0.1659, 0.0563], ["Ga", 0.8338, 0.5004, 0.0555], ["Ga", 1.0, 0.8336, 0.0564], ["Ga", 0.0007, 0.3333, 0.0562], ["N", 0.0, 0.5, 0.0701], ["N", 0.1667, 0.8333, 0.0701], ["N", 0.0, 0.0, 0.0701], ["N", 0.1667, 0.3333, 0.0701], ["N", 0.3333, 0.6667, 0.0701], ["N", 0.3333, 0.1667, 0.0701], ["N", 0.5, 0.5, 0.0701], ["N", 0.6667, 0.8333, 0.0701], ["N", 0.5, 0.0, 0.0701], ["N", 0.6667, 0.3333, 0.0701], ["N", 0.8333, 0.6667, 0.0701], ["N", 0.8333, 0.1667, 0.0701], ["Ga", 0.0, 0.5, 0.1124], ["Ga", 0.1667, 0.8333, 0.1124], ["Ga", 0.0, 0.0, 0.1124], ["Ga", 0.1667, 0.3333, 0.1124], ["Ga", 0.3333, 0.6667, 0.1124], ["Ga", 0.3333, 0.1667, 0.1124], ["Ga", 0.5, 0.5, 0.1124], ["Ga", 0.6667, 0.8333, 0.1124], ["Ga", 0.5, 0.0, 0.1124], ["Ga", 0.6667, 0.3333, 0.1124], ["Ga", 0.8333, 0.6667, 0.1124], ["Ga", 0.8333, 0.1667, 0.1124], ["N", 0.1667, 0.6667, 0.1263], ["N", 0.3333, 1.0, 0.1263], ["N", 0.1667, 0.1667, 0.1263], ["N", 0.3333, 0.5, 0.1263], ["N", 0.5, 0.8333, 0.1263], ["N", 0.5, 0.3333, 0.1263], ["N", 0.6667, 0.6667, 0.1263], ["N", 0.8333, 1.0, 0.1263], ["N", 0.6667, 0.1667, 0.1263], ["N", 0.8333, 0.5, 0.1263], ["N", 0.0, 0.8333, 0.1263], ["N", 1.0, 0.3333, 0.1263], ["Ga", 0.1667, 0.6667, 0.1686], ["Ga", 0.3333, 1.0, 0.1686], ["Ga", 0.1667, 0.1667, 0.1686], ["Ga", 0.3333, 0.5, 0.1686], ["Ga", 0.5, 0.8333, 0.1686], ["Ga", 0.5, 0.3333, 0.1686], ["Ga", 0.6667, 0.6667, 0.1686], ["Ga", 0.8333, 1.0, 0.1686], ["Ga", 0.6667, 0.1667, 0.1686], ["Ga", 0.8333, 0.5, 0.1686], ["Ga", 0.0, 0.8333, 0.1686], ["Ga", 1.0, 0.3333, 0.1686], ["N", 0.0, 0.5, 0.1825], ["N", 0.1667, 0.8333, 0.1825], ["N", 0.0, 0.0, 0.1825], ["N", 0.1667, 0.3333, 0.1825], ["N", 0.3333, 0.6667, 0.1825], ["N", 0.3333, 0.1667, 0.1825], ["N", 0.5, 0.5, 0.1825], ["N", 0.6667, 0.8333, 0.1825], ["N", 0.5, 0.0, 0.1825], ["N", 0.6667, 0.3333, 0.1825], ["N", 0.8333, 0.6667, 0.1825], ["N", 0.8333, 0.1667, 0.1825], ["Ga", 0.0, 0.5, 0.2248], ["Ga", 0.1667, 0.8333, 0.2248], ["Ga", 0.0, 0.0, 0.2248], ["Ga", 0.1667, 0.3333, 0.2248], ["Ga", 0.3333, 0.6667, 0.2248], ["Ga", 0.3333, 0.1667, 0.2248], ["Ga", 0.5, 0.5, 0.2248], ["Ga", 0.6667, 0.8333, 0.2248], ["Ga", 0.5, 0.0, 0.2248], ["Ga", 0.6667, 0.3333, 0.2248], ["Ga", 0.8333, 0.6667, 0.2248], ["Ga", 0.8333, 0.1667, 0.2248], ["N", 0.1667, 0.6667, 0.2387], ["N", 0.3333, 1.0, 0.2387], ["N", 0.1667, 0.1667, 0.2387], ["N", 0.3333, 0.5, 0.2387], ["N", 0.5, 0.8333, 0.2387], ["N", 0.5, 0.3333, 0.2387], ["N", 0.6667, 0.6667, 0.2387], ["N", 0.8333, 1.0, 0.2387], ["N", 0.6667, 0.1667, 0.2387], ["N", 0.8333, 0.5, 0.2387], ["N", 0.0, 0.8333, 0.2387], ["N", 1.0, 0.3333, 0.2387], ["H", 0.3333, 1.0, 0.2608], ["H", 0.1667, 0.1667, 0.2608], ["H", 0.3333, 0.5, 0.2608], ["H", 0.5, 0.8333, 0.2608], ["H", 0.6667, 0.6667, 0.2608], ["H", 0.6667, 0.1667, 0.2608], ["H", 0.8333, 0.5, 0.2608], ["H", 0.0, 0.8333, 0.2608], ["H", 1.0, 0.3333, 0.2608], ["O", 0.8754, 0.0977, 0.8093], ["N", 0.5296, 0.3049, 0.7331], ["O", 0.4452, 0.3472, 0.6766], ["O", 0.3276, 0.7186, 0.9607], ["O", 0.7158, 0.897, 0.7502], ["Si", 0.5936, 0.4652, 0.8856], ["N", 0.0243, 0.3008, 0.8478], ["O", 0.8783, 0.0036, 0.9542], ["O", 0.1918, 0.1222, 0.9093], ["O", 0.9755, 0.978, 0.6462], ["N", 0.7028, 0.3856, 0.6486], ["Al", 0.5574, 0.1691, 0.7175], ["Al", 0.1447, 0.7055, 0.8103], ["O", 0.5361, 0.9884, 0.9582], ["O", 0.9961, 0.946, 0.7705], ["Al", 0.2772, 0.7504, 0.7514], ["O", 0.8284, 0.7014, 0.7473], ["Al", 0.3018, 0.2884, 0.8254], ["Si", 0.3124, 0.0211, 0.8334], ["Si", 0.4336, 0.2367, 0.763], ["N", 0.9124, 0.8323, 0.9133], ["N", 0.0085, 0.0088, 0.8572], ["O", 0.3482, 0.4405, 0.7185], ["N", 0.1903, 0.849, 0.65], ["Si", 0.5102, 0.3454, 0.9493], ["Al", 0.873, 0.6948, 0.8854], ["Si", 0.1662, 0.6567, 0.9461], ["Al", 0.6869, 0.7184, 0.8334], ["N", 0.7116, 0.1591, 0.735], ["O", 0.841, 0.7265, 0.8484], ["O", 0.1594, 0.6481, 0.8459], ["O", 0.6859, 0.9775, 0.6896], ["Al", 0.5269, 0.8372, 0.6695], ["Al", 0.0184, 0.1345, 0.8317], ["O", 0.0973, 0.9872, 0.9645], ["O", 0.4793, 0.988, 0.6481], ["O", 0.5765, 0.5541, 0.8193], ["Si", 0.2624, 0.5555, 0.9022], ["O", 0.9302, 0.435, 0.7517], ["O", 0.0249, 0.3258, 0.701], ["Al", 0.6167, 0.9424, 0.7262], ["Al", 0.7805, 0.6808, 0.7094], ["N", 0.0929, 0.5081, 0.7998], ["O", 0.8417, 0.8312, 0.6871], ["O", 0.5632, 0.5442, 0.6414], ["O", 0.6182, 0.783, 0.9611], ["O", 0.1128, 0.25, 0.9599], ["O", 0.3592, 0.705, 0.649], ["O", 0.146, 0.1777, 0.8058], ["Al", 0.7486, 0.0693, 0.894], ["O", 0.592, 0.8048, 0.8465], ["Al", 0.2353, 0.0579, 0.7147], ["Al", 0.8166, 0.9668, 0.6668], ["Si", 0.5974, 0.4446, 0.6605], ["N", 0.1792, 0.649, 0.9098], ["O", 0.9303, 0.6335, 0.6979], ["Al", 0.2184, 0.7608, 0.8766], ["N", 0.1264, 0.7751, 0.7468], ["O", 0.8269, 0.2122, 0.9619], ["Al", 0.7718, 0.8429, 0.9376], ["O", 0.6741, 0.1551, 0.9099], ["Al", 0.3508, 0.2148, 0.8822], ["Al", 0.92, 0.2881, 0.7343], ["Al", 0.9447, 0.1747, 0.9432], ["O", 0.3126, 0.5646, 0.8681], ["O", 0.5048, 0.6287, 0.7701], ["Si", 0.9344, 0.4686, 0.7866], ["Al", 0.4523, 0.9523, 0.7859], ["Al", 0.1077, 0.124, 0.77], ["O", 0.4233, 0.6605, 0.9154], ["O", 0.6319, 0.3009, 0.959], ["O", 0.317, 0.1277, 0.6449], ["O", 0.4132, 0.8416, 0.8753], ["O", 0.4924, 0.3567, 0.9137], ["Al", 0.0225, 0.3286, 0.6625], ["Al", 0.0925, 0.2662, 0.8822], ["Al", 0.9943, 0.8485, 0.6662], ["Al", 0.7607, 0.9614, 0.787], ["O", 0.1197, 0.7708, 0.9575], ["O", 0.266, 0.1277, 0.7533], ["Al", 0.5038, 0.8162, 0.9402], ["O", 0.1952, 0.698, 0.6987], ["O", 0.5053, 0.3416, 0.8631], ["Al", 0.1748, 0.4908, 0.8356], ["Al", 0.9965, 0.8233, 0.9474], ["O", 0.5902, 0.6101, 0.8793], ["Al", 0.8431, 0.2229, 0.8301], ["O", 0.7562, 0.5209, 0.8927], ["O", 0.2448, 0.2717, 0.8628], ["O", 0.4961, 0.1363, 0.7753], ["N", 0.2975, 0.4539, 0.8093], ["N", 0.0281, 0.5028, 0.6509], ["Si", 0.4587, 0.5122, 0.7957], ["Al", 0.6833, 0.189, 0.7752], ["Al", 0.69, 0.7273, 0.7605], ["O", 0.8829, 0.1646, 0.6491], ["Al", 0.2664, 0.2385, 0.6662], ["O", 0.4812, 0.7637, 0.706], ["Si", 0.0872, 0.7408, 0.7123], ["O", 0.897, 0.6848, 0.645], ["O", 0.6603, 0.8894, 0.91], ["Al", 0.8766, 0.5308, 0.6631], ["N", 0.1617, 0.8812, 0.82], ["N", 0.0795, 0.2711, 0.7539], ["N", 0.3611, 0.2147, 0.9613], ["O", 0.6346, 0.0171, 0.7911], ["O", 0.7139, 0.088, 0.8559], ["O", 0.1796, 0.3245, 0.6481], ["Al", 0.1938, 0.6811, 0.6612], ["Al", 0.0172, 0.8623, 0.8412], ["Al", 0.1661, 0.3028, 0.7179], ["O", 0.6633, 0.856, 0.6445], ["O", 0.0609, 0.5099, 0.9614], ["O", 0.6024, 0.6262, 0.7249], ["O", 0.3618, 0.1705, 0.8194], ["N", 0.3909, 0.0556, 0.6969], ["O", 0.7417, 0.8009, 0.7982], ["O", 0.3101, 0.045, 0.8687], ["Al", 0.1804, 0.4456, 0.7759], ["O", 0.0699, 0.8031, 0.8775], ["Al", 0.6603, 0.163, 0.9458], ["O", 0.9585, 0.6343, 0.793], ["Al", 0.5419, 0.9403, 0.8486], ["O", 0.4532, 0.9019, 0.7471], ["Si", 0.346, 0.002, 0.6618], ["Al", 0.4988, 0.7096, 0.8789], ["Al", 0.429, 0.6179, 0.7304], ["Al", 0.1929, 0.1515, 0.9471], ["O", 0.6769, 0.5192, 0.6907], ["O", 0.1763, 0.393, 0.9094], ["Al", 0.9888, 0.7823, 0.7678], ["O", 0.5604, 0.4957, 0.9632], ["O", 0.9334, 0.1588, 0.9043], ["O", 0.8345, 0.734, 0.9639], ["O", 0.305, 0.7836, 0.7896], ["Al", 0.0582, 0.9696, 0.8913], ["O", 0.4378, 0.3638, 0.7814], ["N", 0.8017, 0.3168, 0.8015], ["O", 0.2696, 0.5861, 0.7485], ["N", 0.1725, 0.1649, 0.6985], ["O", 0.4423, 0.987, 0.8255], ["Al", 0.5087, 0.4344, 0.7129], ["O", 0.0999, 0.8894, 0.6999]]}, "structure_after_r2scan": {"lattice_angstrom": [[9.567, 5.524, 0.0], [-9.567, 5.524, 0.0], [0.0, 0.0, 46.206]], "sites_fractional": [["Ga", 0.0052, 0.501, 0.6082], ["Ga", 0.1713, 0.8375, 0.6084], ["Ga", 0.9989, 0.9993, 0.6066], ["Ga", 0.1725, 0.335, 0.607], ["Ga", 0.341, 0.6723, 0.6081], ["Ga", 0.3353, 0.1628, 0.6045], ["Ga", 0.5097, 0.5067, 0.6041], ["Ga", 0.6684, 0.8336, 0.6055], ["Ga", 0.5026, 0.9995, 0.6077], ["Ga", 0.6748, 0.3382, 0.6093], ["Ga", 0.8414, 0.6702, 0.6059], ["Ga", 0.8383, 0.1642, 0.609], ["N", 0.1715, 0.6687, 0.5943], ["N", 0.3387, 0.9995, 0.5924], ["N", 0.1687, 0.1671, 0.5935], ["N", 0.3379, 0.5039, 0.594], ["N", 0.5022, 0.8353, 0.5927], ["N", 0.5033, 0.3325, 0.5935], ["N", 0.6773, 0.6736, 0.5915], ["N", 0.8351, 0.0014, 0.5926], ["N", 0.6715, 0.1679, 0.5956], ["N", 0.8401, 0.5017, 0.5928], ["N", 0.0076, 0.8383, 0.5926], ["N", 0.004, 0.3333, 0.5941], ["Ga", 0.167, 0.667, 0.5518], ["Ga", 0.3337, 0.9989, 0.5507], ["Ga", 0.1663, 0.1665, 0.5509], ["Ga", 0.3334, 0.501, 0.5512], ["Ga", 0.4998, 0.8336, 0.5508], ["Ga", 0.5012, 0.3329, 0.551], ["Ga", 0.6692, 0.6686, 0.5501], ["Ga", 0.8337, 0.0007, 0.5509], ["Ga", 0.6675, 0.167, 0.5522], ["Ga", 0.8344, 0.5001, 0.5512], ["Ga", 0.0014, 0.8341, 0.551], ["Ga", 1.0, 0.3334, 0.5516], ["N", 0.0, 0.5, 0.5372], ["N", 0.1667, 0.8333, 0.5372], ["N", 0.0, 0.0, 0.5372], ["N", 0.1667, 0.3333, 0.5372], ["N", 0.3333, 0.6667, 0.5372], ["N", 0.3333, 0.1667, 0.5372], ["N", 0.5, 0.5, 0.5372], ["N", 0.6667, 0.8333, 0.5372], ["N", 0.5, 0.0, 0.5372], ["N", 0.6667, 0.3333, 0.5372], ["N", 0.8333, 0.6667, 0.5372], ["N", 0.8333, 0.1667, 0.5372], ["Ga", 0.0, 0.5, 0.4948], ["Ga", 0.1667, 0.8333, 0.4948], ["Ga", 0.0, 0.0, 0.4948], ["Ga", 0.1667, 0.3333, 0.4948], ["Ga", 0.3333, 0.6667, 0.4948], ["Ga", 0.3333, 0.1667, 0.4948], ["Ga", 0.5, 0.5, 0.4948], ["Ga", 0.6667, 0.8333, 0.4948], ["Ga", 0.5, 0.0, 0.4948], ["Ga", 0.6667, 0.3333, 0.4948], ["Ga", 0.8333, 0.6667, 0.4948], ["Ga", 0.8333, 0.1667, 0.4948], ["N", 0.1667, 0.6667, 0.481], ["N", 0.3333, 1.0, 0.481], ["N", 0.1667, 0.1667, 0.481], ["N", 0.3333, 0.5, 0.481], ["N", 0.5, 0.8333, 0.481], ["N", 0.5, 0.3333, 0.481], ["N", 0.6667, 0.6667, 0.481], ["N", 0.8333, 1.0, 0.481], ["N", 0.6667, 0.1667, 0.481], ["N", 0.8333, 0.5, 0.481], ["N", 0.0, 0.8333, 0.481], ["N", 1.0, 0.3333, 0.481], ["Ga", 0.1667, 0.6667, 0.4386], ["Ga", 0.3333, 1.0, 0.4386], ["Ga", 0.1667, 0.1667, 0.4386], ["Ga", 0.3333, 0.5, 0.4386], ["Ga", 0.5, 0.8333, 0.4386], ["Ga", 0.5, 0.3333, 0.4386], ["Ga", 0.6667, 0.6667, 0.4386], ["Ga", 0.8333, 1.0, 0.4386], ["Ga", 0.6667, 0.1667, 0.4386], ["Ga", 0.8333, 0.5, 0.4386], ["Ga", 0.0, 0.8333, 0.4386], ["Ga", 1.0, 0.3333, 0.4386], ["N", 0.0, 0.5, 0.4247], ["N", 0.1667, 0.8333, 0.4247], ["N", 0.0, 0.0, 0.4247], ["N", 0.1667, 0.3333, 0.4247], ["N", 0.3333, 0.6667, 0.4247], ["N", 0.3333, 0.1667, 0.4247], ["N", 0.5, 0.5, 0.4247], ["N", 0.6667, 0.8333, 0.4247], ["N", 0.5, 0.0, 0.4247], ["N", 0.6667, 0.3333, 0.4247], ["N", 0.8333, 0.6667, 0.4247], ["N", 0.8333, 0.1667, 0.4247], ["Ga", 0.0, 0.5, 0.3824], ["Ga", 0.1667, 0.8333, 0.3824], ["Ga", 0.0, 0.0, 0.3824], ["Ga", 0.1667, 0.3333, 0.3824], ["Ga", 0.3333, 0.6667, 0.3824], ["Ga", 0.3333, 0.1667, 0.3824], ["Ga", 0.5, 0.5, 0.3824], ["Ga", 0.6667, 0.8333, 0.3824], ["Ga", 0.5, 0.0, 0.3824], ["Ga", 0.6667, 0.3333, 0.3824], ["Ga", 0.8333, 0.6667, 0.3824], ["Ga", 0.8333, 0.1667, 0.3824], ["N", 0.1667, 0.6667, 0.3685], ["N", 0.3333, 1.0, 0.3685], ["N", 0.1667, 0.1667, 0.3685], ["N", 0.3333, 0.5, 0.3685], ["N", 0.5, 0.8333, 0.3685], ["N", 0.5, 0.3333, 0.3685], ["N", 0.6667, 0.6667, 0.3685], ["N", 0.8333, 1.0, 0.3685], ["N", 0.6667, 0.1667, 0.3685], ["N", 0.8333, 0.5, 0.3685], ["N", 0.0, 0.8333, 0.3685], ["N", 1.0, 0.3333, 0.3685], ["H", 0.3333, 1.0, 0.3465], ["H", 0.1667, 0.1667, 0.3465], ["H", 0.3333, 0.5, 0.3465], ["H", 0.5, 0.8333, 0.3465], ["H", 0.6667, 0.6667, 0.3465], ["H", 0.6667, 0.1667, 0.3465], ["H", 0.8333, 0.5, 0.3465], ["H", 0.0, 0.8333, 0.3465], ["H", 1.0, 0.3333, 0.3465], ["Ga", 0.0008, 0.4977, 0.9998], ["Ga", 0.1578, 0.8311, 0.0006], ["Ga", 0.9931, 0.9972, 0.9972], ["Ga", 0.1578, 0.3236, 0.9988], ["Ga", 0.3283, 0.6687, 0.0002], ["Ga", 0.3328, 0.1688, 0.0004], ["Ga", 0.5009, 0.4998, 0.001], ["Ga", 0.6596, 0.8275, 0.0002], ["Ga", 0.4957, 0.9935, 0.9988], ["Ga", 0.6608, 0.3326, 0.0012], ["Ga", 0.8237, 0.6692, 0.0009], ["Ga", 0.8269, 0.1657, 0.0013], ["N", 0.1632, 0.6675, 0.0147], ["N", 0.3299, 0.9963, 0.012], ["N", 0.1612, 0.1624, 0.0143], ["N", 0.3269, 0.4971, 0.0109], ["N", 0.4953, 0.831, 0.0143], ["N", 0.4989, 0.3331, 0.0161], ["N", 0.6601, 0.6659, 0.016], ["N", 0.8273, 0.9975, 0.0135], ["N", 0.6589, 0.1638, 0.0138], ["N", 0.8317, 0.5005, 0.0117], ["N", 0.9953, 0.8326, 0.0147], ["N", 0.9969, 0.3307, 0.0141], ["Ga", 0.1664, 0.6672, 0.0564], ["Ga", 0.3331, 0.9996, 0.0554], ["Ga", 0.1654, 0.1656, 0.0558], ["Ga", 0.3322, 0.4991, 0.0552], ["Ga", 0.4999, 0.8334, 0.0562], ["Ga", 0.4998, 0.3332, 0.0571], ["Ga", 0.6661, 0.6669, 0.057], ["Ga", 0.8333, 0.9993, 0.0558], ["Ga", 0.6653, 0.166, 0.0562], ["Ga", 0.8335, 0.5006, 0.0555], ["Ga", 0.9998, 0.8342, 0.0562], ["Ga", 0.0004, 0.3331, 0.0562], ["N", 0.0, 0.5, 0.0701], ["N", 0.1667, 0.8333, 0.0701], ["N", 0.0, 0.0, 0.0701], ["N", 0.1667, 0.3333, 0.0701], ["N", 0.3333, 0.6667, 0.0701], ["N", 0.3333, 0.1667, 0.0701], ["N", 0.5, 0.5, 0.0701], ["N", 0.6667, 0.8333, 0.0701], ["N", 0.5, 0.0, 0.0701], ["N", 0.6667, 0.3333, 0.0701], ["N", 0.8333, 0.6667, 0.0701], ["N", 0.8333, 0.1667, 0.0701], ["Ga", 0.0, 0.5, 0.1124], ["Ga", 0.1667, 0.8333, 0.1124], ["Ga", 0.0, 0.0, 0.1124], ["Ga", 0.1667, 0.3333, 0.1124], ["Ga", 0.3333, 0.6667, 0.1124], ["Ga", 0.3333, 0.1667, 0.1124], ["Ga", 0.5, 0.5, 0.1124], ["Ga", 0.6667, 0.8333, 0.1124], ["Ga", 0.5, 0.0, 0.1124], ["Ga", 0.6667, 0.3333, 0.1124], ["Ga", 0.8333, 0.6667, 0.1124], ["Ga", 0.8333, 0.1667, 0.1124], ["N", 0.1667, 0.6667, 0.1263], ["N", 0.3333, 1.0, 0.1263], ["N", 0.1667, 0.1667, 0.1263], ["N", 0.3333, 0.5, 0.1263], ["N", 0.5, 0.8333, 0.1263], ["N", 0.5, 0.3333, 0.1263], ["N", 0.6667, 0.6667, 0.1263], ["N", 0.8333, 1.0, 0.1263], ["N", 0.6667, 0.1667, 0.1263], ["N", 0.8333, 0.5, 0.1263], ["N", 0.0, 0.8333, 0.1263], ["N", 1.0, 0.3333, 0.1263], ["Ga", 0.1667, 0.6667, 0.1686], ["Ga", 0.3333, 1.0, 0.1686], ["Ga", 0.1667, 0.1667, 0.1686], ["Ga", 0.3333, 0.5, 0.1686], ["Ga", 0.5, 0.8333, 0.1686], ["Ga", 0.5, 0.3333, 0.1686], ["Ga", 0.6667, 0.6667, 0.1686], ["Ga", 0.8333, 1.0, 0.1686], ["Ga", 0.6667, 0.1667, 0.1686], ["Ga", 0.8333, 0.5, 0.1686], ["Ga", 0.0, 0.8333, 0.1686], ["Ga", 1.0, 0.3333, 0.1686], ["N", 0.0, 0.5, 0.1825], ["N", 0.1667, 0.8333, 0.1825], ["N", 0.0, 0.0, 0.1825], ["N", 0.1667, 0.3333, 0.1825], ["N", 0.3333, 0.6667, 0.1825], ["N", 0.3333, 0.1667, 0.1825], ["N", 0.5, 0.5, 0.1825], ["N", 0.6667, 0.8333, 0.1825], ["N", 0.5, 0.0, 0.1825], ["N", 0.6667, 0.3333, 0.1825], ["N", 0.8333, 0.6667, 0.1825], ["N", 0.8333, 0.1667, 0.1825], ["Ga", 0.0, 0.5, 0.2248], ["Ga", 0.1667, 0.8333, 0.2248], ["Ga", 0.0, 0.0, 0.2248], ["Ga", 0.1667, 0.3333, 0.2248], ["Ga", 0.3333, 0.6667, 0.2248], ["Ga", 0.3333, 0.1667, 0.2248], ["Ga", 0.5, 0.5, 0.2248], ["Ga", 0.6667, 0.8333, 0.2248], ["Ga", 0.5, 0.0, 0.2248], ["Ga", 0.6667, 0.3333, 0.2248], ["Ga", 0.8333, 0.6667, 0.2248], ["Ga", 0.8333, 0.1667, 0.2248], ["N", 0.1667, 0.6667, 0.2387], ["N", 0.3333, 1.0, 0.2387], ["N", 0.1667, 0.1667, 0.2387], ["N", 0.3333, 0.5, 0.2387], ["N", 0.5, 0.8333, 0.2387], ["N", 0.5, 0.3333, 0.2387], ["N", 0.6667, 0.6667, 0.2387], ["N", 0.8333, 1.0, 0.2387], ["N", 0.6667, 0.1667, 0.2387], ["N", 0.8333, 0.5, 0.2387], ["N", 0.0, 0.8333, 0.2387], ["N", 1.0, 0.3333, 0.2387], ["H", 0.3333, 1.0, 0.2608], ["H", 0.1667, 0.1667, 0.2608], ["H", 0.3333, 0.5, 0.2608], ["H", 0.5, 0.8333, 0.2608], ["H", 0.6667, 0.6667, 0.2608], ["H", 0.6667, 0.1667, 0.2608], ["H", 0.8333, 0.5, 0.2608], ["H", 0.0, 0.8333, 0.2608], ["H", 1.0, 0.3333, 0.2608], ["O", 0.8553, 0.092, 0.8096], ["N", 0.5123, 0.3034, 0.7335], ["O", 0.4325, 0.3449, 0.6763], ["O", 0.3229, 0.7202, 0.9604], ["O", 0.6973, 0.8938, 0.7505], ["Si", 0.5819, 0.4639, 0.8857], ["N", 0.0066, 0.2966, 0.8477], ["O", 0.879, 0.0089, 0.9561], ["O", 0.1838, 0.1238, 0.9087], ["O", 0.9642, 0.9726, 0.6461], ["N", 0.6936, 0.3823, 0.6491], ["Al", 0.5415, 0.1681, 0.718], ["Al", 0.1263, 0.7009, 0.8103], ["O", 0.5311, 0.992, 0.9583], ["O", 0.9797, 0.9399, 0.7703], ["Al", 0.2611, 0.7469, 0.752], ["O", 0.8104, 0.6965, 0.747], ["Al", 0.2817, 0.2842, 0.8236], ["Si", 0.2958, 0.017, 0.8334], ["Si", 0.4144, 0.2323, 0.763], ["N", 0.9025, 0.8356, 0.9136], ["N", 0.9952, 0.0077, 0.8572], ["O", 0.3315, 0.438, 0.7178], ["N", 0.183, 0.8454, 0.6501], ["Si", 0.5055, 0.3487, 0.9493], ["Al", 0.8603, 0.6972, 0.8855], ["Si", 0.1601, 0.657, 0.9462], ["Al", 0.6697, 0.7121, 0.8331], ["N", 0.6941, 0.1558, 0.735], ["O", 0.8254, 0.7257, 0.8483], ["O", 0.1398, 0.6416, 0.8458], ["O", 0.676, 0.9755, 0.6899], ["Al", 0.5172, 0.8391, 0.6693], ["Al", 0.9992, 0.13, 0.8317], ["O", 0.0963, 0.9885, 0.964], ["O", 0.4706, 0.9838, 0.6488], ["O", 0.5585, 0.5487, 0.8187], ["Si", 0.25, 0.5543, 0.9022], ["O", 0.9105, 0.43, 0.7513], ["O", 0.0082, 0.3205, 0.7008], ["Al", 0.6002, 0.9408, 0.7262], ["Al", 0.7643, 0.6761, 0.7092], ["N", 0.0745, 0.5045, 0.7992], ["O", 0.8282, 0.8266, 0.687], ["O", 0.5576, 0.543, 0.6417], ["O", 0.6131, 0.7861, 0.9613], ["O", 0.1105, 0.2522, 0.9599], ["O", 0.3502, 0.7012, 0.649], ["O", 0.1251, 0.1723, 0.8053], ["Al", 0.7399, 0.0751, 0.8941], ["O", 0.5756, 0.8014, 0.8457], ["Al", 0.2196, 0.0528, 0.7147], ["Al", 0.8055, 0.9637, 0.6671], ["Si", 0.5869, 0.4402, 0.6609], ["N", 0.1677, 0.6479, 0.9099], ["O", 0.9169, 0.6299, 0.6976], ["Al", 0.2012, 0.7563, 0.8761], ["N", 0.1101, 0.7703, 0.7467], ["O", 0.822, 0.2133, 0.962], ["Al", 0.7675, 0.8516, 0.9379], ["O", 0.6693, 0.1648, 0.9099], ["Al", 0.3373, 0.212, 0.8804], ["Al", 0.9021, 0.2836, 0.7342], ["Al", 0.9418, 0.1786, 0.9432], ["O", 0.2929, 0.5577, 0.8676], ["O", 0.4887, 0.6234, 0.7693], ["Si", 0.9152, 0.4642, 0.7862], ["Al", 0.4339, 0.9486, 0.786], ["Al", 0.0879, 0.1179, 0.7695], ["O", 0.4149, 0.6631, 0.9139], ["O", 0.6279, 0.3046, 0.9593], ["O", 0.3082, 0.1239, 0.6451], ["O", 0.3962, 0.8357, 0.8744], ["O", 0.4857, 0.3643, 0.9144], ["Al", 0.0114, 0.3248, 0.6625], ["Al", 0.0819, 0.2674, 0.8816], ["Al", 0.9806, 0.8429, 0.6663], ["Al", 0.7389, 0.9561, 0.7874], ["O", 0.1113, 0.7689, 0.9578], ["O", 0.2476, 0.1224, 0.7532], ["Al", 0.5009, 0.8202, 0.9395], ["O", 0.1803, 0.6917, 0.6986], ["O", 0.4981, 0.3359, 0.8638], ["Al", 0.1531, 0.4845, 0.8348], ["Al", 0.9905, 0.8249, 0.9471], ["O", 0.573, 0.6049, 0.8775], ["Al", 0.825, 0.2204, 0.8301], ["O", 0.7453, 0.5243, 0.8931], ["O", 0.2338, 0.2733, 0.8618], ["O", 0.4773, 0.1322, 0.7753], ["N", 0.2792, 0.4518, 0.8089], ["N", 0.0194, 0.4993, 0.6507], ["Si", 0.44, 0.5088, 0.7953], ["Al", 0.6653, 0.1861, 0.7752], ["Al", 0.6736, 0.7246, 0.7602], ["O", 0.873, 0.1613, 0.6489], ["Al", 0.2539, 0.2332, 0.6665], ["O", 0.4657, 0.7638, 0.7055], ["Si", 0.0736, 0.7363, 0.7121], ["O", 0.8887, 0.681, 0.6449], ["O", 0.6585, 0.903, 0.9123], ["Al", 0.8674, 0.527, 0.6632], ["N", 0.1459, 0.8772, 0.8202], ["N", 0.0614, 0.2667, 0.7536], ["N", 0.3574, 0.2159, 0.9613], ["O", 0.6159, 0.0141, 0.7913], ["O", 0.6985, 0.0847, 0.8563], ["O", 0.169, 0.3203, 0.6481], ["Al", 0.1852, 0.6773, 0.6614], ["Al", 0.0008, 0.8612, 0.8407], ["Al", 0.1498, 0.2983, 0.7177], ["O", 0.6539, 0.8562, 0.6444], ["O", 0.0585, 0.5105, 0.9619], ["O", 0.5856, 0.6243, 0.7239], ["O", 0.3438, 0.1672, 0.8199], ["N", 0.377, 0.0518, 0.6973], ["O", 0.7236, 0.7964, 0.798], ["O", 0.2955, 0.04, 0.8688], ["Al", 0.1627, 0.4418, 0.7754], ["O", 0.0547, 0.8007, 0.8775], ["Al", 0.6557, 0.1668, 0.9459], ["O", 0.9399, 0.6304, 0.7927], ["Al", 0.5267, 0.9385, 0.8486], ["O", 0.4363, 0.8976, 0.7474], ["Si", 0.3357, 0.9977, 0.6623], ["Al", 0.4742, 0.6964, 0.8759], ["Al", 0.4127, 0.6165, 0.7296], ["Al", 0.19, 0.1532, 0.9466], ["O", 0.6634, 0.5128, 0.6913], ["O", 0.1653, 0.3918, 0.9096], ["Al", 0.9711, 0.7764, 0.7674], ["O", 0.5548, 0.4977, 0.9638], ["O", 0.9247, 0.1597, 0.9046], ["O", 0.8312, 0.7385, 0.9646], ["O", 0.2881, 0.7793, 0.79], ["Al", 0.0486, 0.9703, 0.891], ["O", 0.4124, 0.3556, 0.7819], ["N", 0.7833, 0.3132, 0.8015], ["O", 0.2547, 0.5837, 0.7484], ["N", 0.1572, 0.1602, 0.6985], ["O", 0.4268, 0.9854, 0.8256], ["Al", 0.4928, 0.4325, 0.7128], ["O", 0.0871, 0.8849, 0.6994]]}, "definitions": "The barrier for holes is the channel's valence edge less the insulator's, and that for electrons is the insulator's conduction edge less the channel's. By our own rule, the glass's valence edge passes over one filled level for every 20 anions, which in oxides usually puts it 0.2 to 0.7 eV under the highest, and with nitrogen can put it further. Its conduction edge passes over up to as many empty levels that are spread over fewer than ten atoms.", "run_times": ["r²SCAN and HSE06 on the channel's crystal (4 atoms): 11 s on 16 vCPUs (Intel Xeon).", "melt, quench and vibrations of the glass with PET-MAD, 6 runs (125 atoms): 2,082 to 2,630 s each on 4 vCPUs (AMD EPYC).", "r²SCAN relaxation of the glass in the DFT code, 6 runs (125 atoms): 127 to 784 s each on 16 vCPUs (Intel Xeon).", "levels of the glass in the DFT code, once with HSE06 and twice with dielectric-dependent PBE0, 6 runs (125 atoms): 215 to 430 s each on 16 vCPUs (Intel Xeon).", "melt and quench of the insulator on the channel with PET-MAD, 10 runs (311 atoms): 1,290 to 1,848 s each on 16 vCPUs (AMD EPYC).", "r²SCAN relaxation of the stack in the DFT code, 10 runs (401 atoms): 410 to 2,162 s each on 16 vCPUs (AMD EPYC, Intel Xeon)."]}